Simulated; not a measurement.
{"conductor": "Al3Sc (L12)", "boundary": "Σ3 (112)[1-10] symmetric tilt boundary", "disorientation_deg": 60.0, "guest": "Cl in place of Al", "series": ["The resistance that guests add to the Σ3 (112)[1-10] symmetric tilt boundary of Al3Sc (L12)", "The resistance that Cl adds to conductors' grain boundaries"], "method": "Landauer transmission at zero bias between two semi-infinite perfect crystals, from plane-wave PAW DFT in our DFT code, in r²SCAN, PBEsol and LAK (the meta-GGA of Lebeda, Aschebrock and Kümmel), all on one structure. The junction's potential comes from a slab of 236 atoms, with about 15 Å or more of each crystal, k-points that span 38 Å or more, a Gaussian smearing of 0.1 eV and no search for lower electronic states. Each crystal's potential comes from a bulk run of its own. The plane waves fade out smoothly around 360 eV in r²SCAN, 390 eV in PBEsol and 570 eV in LAK. The conductance per area, G, is averaged over the electrons' energies at 300 K, with the atoms at rest, and is summed over 491 inequivalent k-points in r²SCAN, which the program refined. With G₁ and G₂ the perfect crystals' ballistic conductances, the specific resistance is 1/G − (1/G₁ + 1/G₂)/2, a formula that takes the arriving electrons' directions to be randomised. 1 fΩ m² is 10⁻¹⁵ Ω m². Those sizes and methods are of the cell with 1.22 guests per nm². The clean boundary has the same cutoffs, in its own repeat.", "structure_found_by": "The clean boundary is flat, ordered and at 0 K. 9,263 trials on interatomic potentials, ranked by the learned potential PET-MAD, proposed its forms, at the crystal's own composition. r²SCAN relaxed the best in a periodic bicrystal, whose boundaries are about 13 Å apart, and this is the lowest that ended soundly, or the simplest that ties with it. It was then set between two perfect crystals at r²SCAN's lattice, which were held at the offset of that bicrystal's grains, and r²SCAN relaxed the 19 Å between them again, in a slab with about 7 Å or more of each. At 0.61 guests per nm², a learned potential proposed the guest's sites, r²SCAN relaxed 7 of them, and the lowest sound one was taken. Each denser cell starts from that site in a smaller repeat, with no new search, so it needn't be the lowest form at its coverage, and whether it would form wasn't calculated. Every cell was relaxed as a bicrystal with guests at one of its two boundaries, whose grains could part and slide, and then between perfect crystals as the clean one was. The guests are an ordered array, and not a random one. The dilute guest had no moment over 0.1 μB, so no cell has spin.", "tests": "On 15 ordered grain boundaries in 11 conductors, 25 Å of each crystal in the slab changed the resistance by at most 0.5%. Relaxing a region about 10 Å thicker around each of those boundaries changed its resistance by at most 2%. As a second code, SIESTA with TBtrans repeated 200 of our smaller ordered boundaries in PBEsol, on the same structures and by the same formula. Of those, 95 had a guest, and 183 were drawn at random. It gave no result on 2 more. Our DFT code's whole resistance differed from SIESTA's by a median 1.3%, and by at most 20%. In seven null tests, in which the guest was the host's own atom in a shaken supercell, the resistance came within 1.5% of the clean boundary's, and our margin for a real change is twice that. Without the refined run, what the guests add in the main method moved by a median 0.2% of the clean boundary's resistance, and by at most 3%, in 51 cells of 19 cases. A null test at copper's coherent twin was then 3.6% off, so without that run the margin is 7% at a boundary that reflects under a tenth.", "lab_check": "We found no usable measurement of what a known amount of an impurity adds to a boundary's resistance. On elemental metals' clean boundaries this method missed its lab check, as in earlier studies, since real polycrystals resisted up to several times as much.", "the_dilute_site": {"about": "In r²SCAN, PBEsol and RPBE, on r²SCAN's structures, scaled to each method's lattice, at a fixed length and at 0 K. A negative energy favours the boundary over the guest's lowest such site in the bulk. In 20 tests, twice the area moved such an energy by about 0.04 eV on average (3 to 6% of the mean size), and by 0.2 eV at most. The lab check above isn't of these energies.", "sort": "in place of Al", "distance_from_the_boundary's_plane_A": 0.82, "segregation_energy_eV": {"r²SCAN": -1.52, "PBEsol": -1.27, "RPBE": -1.22}}, "by_coverage": [{"guests_per_nm2": 0.61, "guests'_spacing_along_their_rows_and_between_those_A": [13.6, 12.1], "doubts": ["Some of these results are doubtful; see the notes after them."], "results": {"r²SCAN": {"specific_resistance_fOhm_m2": 1.9, "conductance_per_fOhm_m2": 0.2718, "perfect_crystal's_ballistic_conductance_per_fOhm_m2": 0.562, "percent_of_channels_reflected": 51.6, "program's_estimate_of_the_k_sum's_error_in_the_conductance_percent": 0.6}, "PBEsol": {"specific_resistance_fOhm_m2": 1.83, "conductance_per_fOhm_m2": 0.2773, "perfect_crystal's_ballistic_conductance_per_fOhm_m2": 0.564, "percent_of_channels_reflected": 50.9, "program's_estimate_of_the_k_sum's_error_in_the_conductance_percent": 0.7}, "LAK": {"specific_resistance_fOhm_m2": 1.92, "conductance_per_fOhm_m2": 0.2698, "perfect_crystal's_ballistic_conductance_per_fOhm_m2": 0.561, "percent_of_channels_reflected": 51.9, "program's_estimate_of_the_k_sum's_error_in_the_conductance_percent": 0.7}}, "clean_boundary's_specific_resistance_fOhm_m2": {"r²SCAN": 1.78, "PBEsol": 1.74, "LAK": 1.77}, "added_resistance_fOhm_m2": {"r²SCAN": 0.12, "PBEsol": 0.1, "LAK": 0.15}, "added_as_percent_of_the_clean": {"r²SCAN": 7, "PBEsol": 6, "LAK": 8}, "agreement": "All 3 methods with a value have it raise the resistance, by 6% to 8%.", "in_r²SCAN": {"guest's_neighbours_within_1.25_times_its_shortest_bonds_A": {"Sc": [2.65, 2.65, 2.74], "Al": [2.78, 2.78, 3.18, 3.18, 3.29, 3.29]}, "widening_over_the_clean_boundary_A": 0.05, "grains'_slide_from_the_start_A": 0.03, "largest_change_in_a_distance_under_3.5_A_from_the_start_A": 0.02, "guest's_Bader_charge_e": -0.94}, "notes_on_the_results": {"doubts": ["In r²SCAN and PBEsol and LAK this cell or the clean one lacks the second, refined self-consistent run, so their difference is less sure.", "In the transmission's longer slab r²SCAN leaves a force of 0.10 eV/Å on a relaxed atom."]}}, {"guests_per_nm2": 1.22, "guests'_spacing_along_their_rows_and_between_those_A": [7.1, 11.6], "doubts": ["Some of these results are doubtful; see the notes after them."], "results": {"r²SCAN": {"specific_resistance_fOhm_m2": 1.96, "conductance_per_fOhm_m2": 0.2675, "perfect_crystal's_ballistic_conductance_per_fOhm_m2": 0.562, "percent_of_channels_reflected": 52.4, "program's_estimate_of_the_k_sum's_error_in_the_conductance_percent": 0.8}, "PBEsol": {"specific_resistance_fOhm_m2": 1.88, "conductance_per_fOhm_m2": 0.2738, "perfect_crystal's_ballistic_conductance_per_fOhm_m2": 0.564, "percent_of_channels_reflected": 51.5, "program's_estimate_of_the_k_sum's_error_in_the_conductance_percent": 0.7}, "LAK": {"specific_resistance_fOhm_m2": 1.99, "conductance_per_fOhm_m2": 0.265, "perfect_crystal's_ballistic_conductance_per_fOhm_m2": 0.561, "percent_of_channels_reflected": 52.8, "program's_estimate_of_the_k_sum's_error_in_the_conductance_percent": 0.8}}, "clean_boundary's_specific_resistance_fOhm_m2": {"r²SCAN": 1.78, "PBEsol": 1.74, "LAK": 1.77}, "added_resistance_fOhm_m2": {"r²SCAN": 0.18, "PBEsol": 0.14, "LAK": 0.22}, "added_as_percent_of_the_clean": {"r²SCAN": 10, "PBEsol": 8, "LAK": 12}, "agreement": "All 3 methods with a value have it raise the resistance, by 8% to 12%.", "in_r²SCAN": {"guest's_neighbours_within_1.25_times_its_shortest_bonds_A": {"Al": [2.64, 2.64, 3.28, 3.28], "Sc": [2.7, 2.72, 2.72]}, "widening_over_the_clean_boundary_A": 0.1, "grains'_slide_from_the_start_A": 0.01, "largest_change_in_a_distance_under_3.5_A_from_the_start_A": 0.2, "guest's_Bader_charge_e": -0.99}, "notes_on_the_results": {"doubts": ["In r²SCAN and PBEsol and LAK this cell or the clean one lacks the second, refined self-consistent run, so their difference is less sure.", "In the transmission's longer slab r²SCAN leaves a force of 0.10 eV/Å on a relaxed atom."]}}], "the_boundary": {"about": "In r²SCAN, for the clean boundary in the periodic bicrystal. A bond joins unlike atoms within 3.61 Å. An atom is disturbed if its neighbours lie, as a root mean square, over a tenth of the shortest bond from their places in either grain.", "lattice_constants_A": [4.087, 4.087, 4.087], "energy_J_m2": 0.94, "excess_volume_A3_per_A2": 0.29, "repeat's_area_A2": 81.8, "the_boundary's_plane_is": "no mirror or glide plane", "disturbed_atoms_per_nm2": 31.8, "net_bonds_missing_per_nm2": 4.9, "shortest_distances_A": {"bicrystal": {"Al–Al": 2.67, "Al–Sc": 2.76, "Sc–Sc": 3.05}, "bulk": {"Al–Al": 2.89, "Al–Sc": 2.89, "Sc–Sc": 4.09}}}, "structure_at_1.22_guests_per_nm2": {"guest's_place_among_the_atoms_between_counted_from_0": 49, "repeat_in_the_plane_A": [[11.5587, 0.0, 0.0], [0.0, 7.0782, 0.0]], "lower_crystal": {"fills_the_heights_below_A": 3.116, "vectors_A": [[5.7793, 0.0, 0.0], [0.0, 7.0782, 0.0], [-2.8897, 2.3594, 1.6684]], "atoms_A": [["Sc", 5.78, 2.256, 6.036], ["Al", 4.335, 2.256, 8.539], ["Al", 7.224, 2.256, 8.539], ["Al", 5.78, 4.615, 7.705]]}, "atoms_between_A": [["Al", 1.448, 2.26, 3.53], ["Al", 4.329, 2.259, 3.53], ["Al", 7.23, 2.259, 3.53], ["Al", 10.112, 2.26, 3.53], ["Al", 0.0, 6.97, 4.374], ["Al", 5.78, 6.966, 4.372], ["Sc", 8.672, 6.97, 4.362], ["Sc", 2.888, 6.97, 4.362], ["Al", 10.12, 4.619, 5.216], ["Al", 1.44, 4.619, 5.216], ["Al", 4.335, 4.614, 5.211], ["Al", 7.224, 4.614, 5.211], ["Al", 8.672, 2.257, 6.022], ["Al", 2.887, 2.257, 6.022], ["Sc", 5.78, 2.247, 6.028], ["Sc", 0.0, 2.256, 6.032], ["Al", 4.329, 6.956, 6.865], ["Al", 7.231, 6.956, 6.865], ["Al", 10.12, 6.963, 6.881], ["Al", 1.439, 6.963, 6.88], ["Al", 5.78, 4.598, 7.739], ["Sc", 2.883, 4.612, 7.748], ["Sc", 8.677, 4.612, 7.748], ["Al", 0.0, 4.617, 7.76], ["Al", 7.225, 2.231, 8.491], ["Al", 4.334, 2.231, 8.491], ["Al", 10.128, 2.248, 8.502], ["Al", 1.432, 2.248, 8.502], ["Sc", 5.78, 6.945, 9.345], ["Al", 8.663, 6.957, 9.38], ["Al", 2.896, 6.957, 9.38], ["Sc", 0.0, 6.98, 9.426], ["Al", 7.218, 4.637, 10.363], ["Al", 4.341, 4.637, 10.363], ["Al", 1.49, 4.69, 10.386], ["Al", 10.069, 4.69, 10.386], ["Sc", 8.679, 2.27, 10.87], ["Sc", 2.88, 2.27, 10.87], ["Al", 5.78, 2.244, 10.945], ["Al", 0.0, 2.349, 10.98], ["Al", 4.334, 6.936, 11.884], ["Al", 7.225, 6.936, 11.884], ["Al", 1.568, 7.028, 11.955], ["Al", 9.991, 7.029, 11.955], ["Sc", 0.0, 4.845, 12.995], ["Al", 7.288, 2.185, 13.201], ["Al", 4.271, 2.185, 13.201], ["Al", 10.088, 2.393, 13.263], ["Al", 1.471, 2.393, 13.263], ["Cl", 5.78, 4.313, 13.602], ["Sc", 8.447, 4.83, 13.695], ["Sc", 3.113, 4.83, 13.695], ["Al", 10.155, 0.054, 14.682], ["Al", 1.404, 0.054, 14.682], ["Al", 4.397, 0.077, 14.783], ["Al", 7.163, 0.078, 14.783], ["Al", 2.91, 2.504, 15.613], ["Al", 8.649, 2.504, 15.613], ["Sc", 5.78, 2.531, 15.631], ["Sc", 0.0, 2.476, 15.644], ["Al", 10.14, 4.874, 16.276], ["Al", 1.419, 4.874, 16.276], ["Al", 4.297, 4.868, 16.471], ["Al", 7.262, 4.868, 16.472], ["Al", 0.0, 0.101, 17.217], ["Al", 5.78, 0.12, 17.252], ["Sc", 2.879, 0.127, 17.272], ["Sc", 8.68, 0.127, 17.272], ["Al", 10.107, 2.49, 18.087], ["Al", 1.452, 2.49, 18.087], ["Al", 4.34, 2.48, 18.117], ["Al", 7.219, 2.48, 18.117], ["Sc", 0.0, 4.842, 18.88], ["Al", 2.881, 4.842, 18.909], ["Al", 8.678, 4.842, 18.909], ["Sc", 5.78, 4.857, 18.938], ["Al", 4.333, 0.125, 19.775], ["Al", 1.442, 0.114, 19.76], ["Al", 10.117, 0.114, 19.76], ["Al", 7.226, 0.125, 19.775], ["Al", 5.78, 2.488, 20.616], ["Al", 0.0, 2.488, 20.598], ["Sc", 8.673, 2.483, 20.593], ["Sc", 2.886, 2.483, 20.593], ["Al", 7.232, 4.847, 21.436], ["Al", 4.328, 4.847, 21.436], ["Al", 1.443, 4.844, 21.43], ["Al", 10.116, 4.844, 21.43], ["Al", 8.672, 0.127, 22.271], ["Al", 2.888, 0.127, 22.271], ["Sc", 0.0, 0.123, 22.266], ["Sc", 5.78, 0.124, 22.27]], "upper_crystal": {"fills_the_heights_above_A": 22.694, "vectors_A": [[-5.7793, 0.0, 0.0], [0.0, -7.0782, 0.0], [2.8897, -2.3594, 1.6684]], "atoms_A": [["Sc", 5.78, 4.851, 18.94], ["Al", 7.224, 4.851, 21.442], ["Al", 4.335, 4.851, 21.442], ["Al", 5.78, 2.492, 20.608]]}}, "run_times": ["r²SCAN relaxation between two leads, in our DFT code (156 atoms): 12 s on one H200.", "r²SCAN relaxation of a bicrystal and its third vector, in our DFT code, 4 runs (120 to 240 atoms): 41 to 311 s each on 32 vCPUs (AMD EPYC 9755, Intel Xeon).", "r²SCAN relaxation between two leads, in our DFT code, 2 runs (156 to 312 atoms): 132 to 274 s each on 32 vCPUs (AMD EPYC, Intel Xeon).", "r²SCAN transmission in our DFT code (472 atoms): 372 s on one H100.", "PBEsol transmission in our DFT code (472 atoms): 370 s on one H100.", "LAK transmission in our DFT code (472 atoms): 2,094 s on one H100.", "r²SCAN transmission in our DFT code, 2 runs (236 atoms): 3,003 to 3,186 s each on 32 vCPUs (AMD EPYC, AMD EPYC 9755).", "PBEsol transmission in our DFT code, 2 runs (236 atoms): 1,218 to 5,618 s each on 32 vCPUs (AMD EPYC, Intel Xeon).", "LAK transmission in our DFT code, 2 runs (236 atoms): 2,764 to 3,531 s each on 32 vCPUs (AMD EPYC)."]}